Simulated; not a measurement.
{"formula": "Y4Al4O11", "space_group": "P1", "property": "electronic permittivity and Born charges", "method": {"name": "HSE06 perturbation theory, with the ions held, on the structure from r²SCAN", "program": "dft", "known_error": "In our tests of HSE06 on 19 crystals without moments, the electronic permittivity was typically 2% from the measured one, and at worst 35% too low."}, "notes": ["The indices and the reflectance, at normal incidence, hold well below the gap and above the vibrations, and the polarisability is by Clausius and Mossotti's relation. A single permittivity is a mean over directions, and the single index and the reflectance follow from the mean electronic permittivity. The principal indices are listed lowest first, and the birefringence is their spread.", "Tensors have x along a and y in the plane of a and b, and a Born tensor is that of the atom at its site's listed position, with a row for each direction of the field. An element's sites are numbered in the structure's order.", "The structure's stability wasn't tested in HSE06.", "The remaining notes are on the crystal's structure and ground state.", "The gap in r²SCAN is typically 20 to 30% too narrow, by our tests."], "values": {"electronic_permittivity": 4.45, "refractive_index": 2.11, "principal_refractive_indices": [2.057, 2.108, 2.161], "birefringence": 0.104, "reflectance_below_the_gap": 0.127, "electronic_polarisability_Å3_per_formula_unit": 25.9, "electronic_permittivity_tensor": [[4.54, 0.09, 0.14], [0.09, 4.51, 0.06], [0.14, 0.06, 4.29]], "born_charges_e": [{"site": "Y1", "mean": 4.03, "tensor": [[4.09, -0.1, -0.09], [0.13, 4.08, -0.13], [-0.16, -0.11, 3.94]]}, {"site": "Y2", "mean": 3.73, "tensor": [[4.0, -0.01, 0.12], [0.07, 3.64, 0.08], [0.12, 0.1, 3.53]]}, {"site": "Y3", "mean": 3.59, "tensor": [[3.76, 0.06, -0.03], [-0.05, 3.69, -0.04], [0.08, 0.08, 3.31]]}, {"site": "Y4", "mean": 3.85, "tensor": [[3.92, 0.26, 0.22], [0.1, 3.63, 0.12], [0.25, 0.26, 3.99]]}, {"site": "Al1", "mean": 3.11, "tensor": [[2.96, 0, 0.12], [0.21, 2.95, -0.04], [0.2, -0.04, 3.4]]}, {"site": "Al2", "mean": 2.69, "tensor": [[3.09, -0.3, -0.29], [-0.19, 2.75, 0.08], [-0.19, 0.05, 2.24]]}, {"site": "Al3", "mean": 2.79, "tensor": [[2.78, -0.37, -0.01], [-0.45, 3.25, -0.08], [0.13, -0.2, 2.35]]}, {"site": "Al4", "mean": 3.11, "tensor": [[2.93, 0.04, 0.04], [-0.17, 3.0, -0.02], [-0.19, 0.03, 3.41]]}, {"site": "O1", "mean": -2.44, "tensor": [[-2.36, 0.39, 0.22], [0.32, -2.19, -0.28], [0.22, -0.25, -2.78]]}, {"site": "O2", "mean": -2.36, "tensor": [[-2.14, -0.09, -0.21], [-0.04, -2.48, -0.09], [-0.09, -0.1, -2.46]]}, {"site": "O3", "mean": -2.57, "tensor": [[-2.1, -0.07, 0.21], [-0.14, -3.8, 0.1], [0.13, -0.02, -1.81]]}, {"site": "O4", "mean": -2.3, "tensor": [[-2.16, 0.09, 0.05], [0.11, -2.21, -0.09], [0.13, -0.06, -2.52]]}, {"site": "O5", "mean": -2.47, "tensor": [[-2.29, -0.21, -0.14], [-0.07, -2.26, 0.41], [-0.14, 0.25, -2.85]]}, {"site": "O6", "mean": -2.46, "tensor": [[-2.61, -0.1, 0.25], [-0.01, -2.45, -0.27], [0.04, -0.08, -2.34]]}, {"site": "O7", "mean": -2.3, "tensor": [[-2.44, -0.03, -0.11], [0.02, -2.5, 0.05], [-0.17, -0.01, -1.95]]}, {"site": "O8", "mean": -2.54, "tensor": [[-2.47, -0.02, 0.09], [0.04, -2.55, -0.02], [0.07, -0.18, -2.6]]}, {"site": "O9", "mean": -2.6, "tensor": [[-3.67, -0.03, 0.14], [-0.11, -2.19, 0.14], [0, 0.15, -1.94]]}, {"site": "O10", "mean": -2.35, "tensor": [[-2.37, -0.04, -0.22], [-0.08, -2.24, -0.11], [-0.16, -0.02, -2.43]]}, {"site": "O11", "mean": -2.5, "tensor": [[-2.92, 0.52, -0.37], [0.32, -2.09, 0.18], [-0.29, 0.16, -2.49]]}]}, "structure": {"cell": {"a": 5.183, "b": 5.309, "c": 7.375, "alpha": 89.96, "beta": 89.92, "gamma": 89.84}, "sites": [["Y", "1a", 0, 0, 0], ["Y", "1a", 0.0222, 0.1017, 0.5], ["Y", "1a", 0.4956, 0.6001, 0.5039], ["Y", "1a", 0.5221, 0.4998, 0.0019], ["Al", "1a", 0.0102, 0.5513, 0.2509], ["Al", "1a", 0.0111, 0.5493, 0.7503], ["Al", "1a", 0.5112, 0.0492, 0.751], ["Al", "1a", 0.5113, 0.0505, 0.2516], ["O", "1a", 0.0941, 0.5709, 0.0002], ["O", "1a", 0.2194, 0.8424, 0.294], ["O", "1a", 0.2186, 0.8432, 0.707], ["O", "1a", 0.3032, 0.3432, 0.2966], ["O", "1a", 0.4267, 0.0738, 0], ["O", "1a", 0.5908, 0.0321, 0.5018], ["O", "1a", 0.7177, 0.7579, 0.7944], ["O", "1a", 0.7194, 0.7603, 0.2058], ["O", "1a", 0.8018, 0.2588, 0.7934], ["O", "1a", 0.8037, 0.2583, 0.2066], ["O", "1a", 0.9266, 0.531, 0.5004]], "relaxed_in": "r²SCAN", "starting_structure": "a calculated one from the Open Quantum Materials Database"}, "ground_state": {"method": "r²SCAN", "program": "dft", "energy_above_hull_meV_per_atom": 82, "magnetic_order": "none"}, "run_times": {"this_property": ["HSE06 single point (19 atoms, 24 k-points): 17 s on 16 vCPUs (AMD EPYC).", "HSE06 DFPT permittivity and Born charges with their ground state (19 atoms, 24 k-points, further k-points of its own for the field's response): 2.4 min on 16 vCPUs (AMD EPYC).", "Together these used 43 vCPU-minutes."]}}